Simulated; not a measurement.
{"formula": "Y3ScSn2", "space_group": "Ibam", "property": "a calculation that gave no result", "of": {"calculation": "magnetocrystalline anisotropy", "settings": {"functional": "r2SCAN", "self-consistent": false}}, "method": {"name": "magnetocrystalline anisotropy, for the crystal as relaxed in r²SCAN", "program": "dft"}, "caution": "The crystal's structure or ground state is in some doubt; see the notes after the results.", "structure": {"cell": {"a": 6.351, "b": 16.607, "c": 6.336}, "sites": [["Y", "4a", 0, 0, 0.25], ["Y", "8j", 0.2508, 0.1734, 0], ["Sc", "4b", 0.5, 0, 0.25], ["Sn", "8j", 0.243, 0.3648, 0]], "relaxed_in": "r²SCAN", "starting_structure": "a calculated one from the Alexandria database"}, "ground_state": {"method": "r²SCAN", "program": "dft", "energy_above_hull_meV_per_atom": 47, "magnetic_order": "ferromagnetic", "kind_of_order_is_decided_in_this_method": false}, "notes_on_the_results": {"notes": ["The anisotropy is not settled, since the spins' response to spin–orbit coupling could not be solved.", "The remaining notes are on the crystal's structure and ground state.", "The magnetic order is undecided, since the lowest states are too close to rank with confidence. DFT often gives a metal weak moments that the real one lacks, so this one's may not be real."]}, "run_times": {"this_calculation": ["r²SCAN single point with force-theorem magnetic anisotropy, stopped by an error (12 atoms, 144 k-points, spin-polarised): 83 s on 16 vCPUs (Intel Xeon)."]}}